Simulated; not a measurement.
{"formula": "Pb6B10O21", "space_group": "P-1", "property": "point defect", "of": {"defect": "Tl on Pb's site", "site": ["Pb", "2i", 0.3438, 0.1433, 0.6986]}, "method": {"name": "HSE06 supercell at one k-point, with the atoms held where r²SCAN left them after a search in PBEsol, and corrected for its size", "program": "VASP 6.6.1, with our DFT code for the band gap and the permittivities, and pydefect 0.10.1 for the correction"}, "notes": ["Spin–orbit coupling is left out, and could move a level in the 6p shell of Tl by half an eV or more, though hardly one in its 6s shell.", "Only the nearest neighbours are listed, so longer bonds may be left out.", "In such a compound of Pb, HSE06's gap may be too wide as well as too narrow, and the levels' depths err with it.", "The remaining notes are on the crystal's structure and ground state.", "The gap in r²SCAN is typically 20 to 30% too narrow, by our tests.", "With spin–orbit coupling a gap in r²SCAN is usually too narrow, so it needn't be nearer the real one than the gap without."], "structure": {"cell": {"a": 6.848, "b": 7.007, "c": 11.185, "alpha": 82.92, "beta": 78.3, "gamma": 61.16}, "sites": [["Pb", "2i", 0.0344, 0.7608, 0.5898], ["Pb", "2i", 0.241, 0.2638, 0.064], ["Pb", "2i", 0.3438, 0.1433, 0.6986], ["B", "2i", 0.1674, 0.5344, 0.2979], ["B", "2i", 0.2179, 0.869, 0.9451], ["B", "2i", 0.2768, 0.8255, 0.2415], ["B", "2i", 0.4444, 0.5672, 0.796], ["B", "2i", 0.4727, 0.3291, 0.4272], ["O", "1a", 0, 0, 0], ["O", "2i", 0.0312, 0.4816, 0.7112], ["O", "2i", 0.1135, 0.7674, 0.2938], ["O", "2i", 0.2328, 0.0375, 0.2379], ["O", "2i", 0.2455, 0.4286, 0.4179], ["O", "2i", 0.2604, 0.6828, 0.8919], ["O", "2i", 0.3519, 0.4227, 0.2002], ["O", "2i", 0.3717, 0.6641, 0.6739], ["O", "2i", 0.3737, 0.9359, 0.9455], ["O", "2i", 0.4475, 0.7778, 0.471], ["O", "2i", 0.4989, 0.6697, 0.2001]], "relaxed_in": "r²SCAN", "starting_structure": "a measured one from the Crystallography Open Database"}, "values": {"host_band_gap_eV": 4.36, "stable_charges": [1, -1], "transition_levels": [{"charges": "+1/-1", "above_valence_band_eV": 1.32, "below_conduction_band_eV": 3.04}]}, "ground_state": {"method": "r²SCAN", "program": "our DFT code", "energy_above_hull_meV_per_atom": 1, "magnetic_order": "none"}, "notes_on_the_results": {"notes": ["Charges from +1 to −1 were calculated, in a supercell of 111 atoms whose images lie 11.9 Å apart. There, at one mean-value k-point, away from Γ, VASP relaxed eleven defect structures with PBEsol, and then, with r²SCAN, the best at each charge that the defect held. A relaxation stops, often at its first step in the second functional, once it is predicted to gain under 4 meV more in the first or 8 meV in the second, and that gain is counted. One that runs out of steps may have up to 50 meV left. The size correction (after Kumagai and Oba) uses a static permittivity taken as 10.6 to 19.3 by axis. In our DFT code's perturbation theory with r²SCAN a polar vibration is too near zero in frequency to fix the permittivity, and that vibration is taken as real and very soft. Of three sites it is on the one that is lowest at a charge of −1, by 0.10 and 0.29 eV in PBEsol. Its other charges were started only there, and on another site its levels may differ.", "VASP then ran HSE06 on three of the defect's structures and on the perfect cell, with the atoms held. Those are the states that were stable in r²SCAN or might become so, and the hybrid hasn't tested any other charge. The valence-band top is the perfect cell's highest level, moved by r²SCAN's step from its k-point to the true top, and the gap of 4.4 eV is HSE06's by our DFT code. These values leave out spin–orbit coupling, which narrows the ground state's gap by 0.22 eV.", "As the Fermi level rises through the gap, the defect's charge goes from +1 to −1. (+1/−1) lies 1.32 eV above the valence-band top and 3.04 eV below the conduction-band bottom. It takes more than one electron at once (negative U), and there the charge 0 lies 0.23 eV higher.", "Counting from the valence-band top, the study from r²SCAN's energies, in the same gap, has (+1/−1) at 1.25 eV.", "At a charge of −1, it has 5 O at 2.50 to 2.94 Å, where Pb had 5 O at 2.30 to 2.87 Å. At a charge of +1, it has 5 O at 2.12 to 2.66 Å, where Pb had 4 O at 2.30 to 2.75 Å, and one O atom has moved 0.8 Å towards the defect's site."], "on_the_method": {"known_error": "Only two deep acceptors' levels were checked, which were 0.06 and 0.13 eV deeper than measured."}}, "run_times": {"this_property": ["Our DFT code, r²SCAN single point (37 atoms, 24 k-points): 6 s on 16 vCPUs (AMD EPYC).", "Our DFT code, HSE06 single point with band energies (37 atoms, 18 k-points, bands at 3 k-points): 3.5 min on 16 vCPUs (AMD EPYC).", "Our DFT code, r²SCAN single point with band energies (37 atoms, 48 k-points, bands at 4 k-points): 16 s on 16 vCPUs (AMD EPYC).", "Our DFT code, r²SCAN DFPT Γ-point phonons, permittivity and Born charges with their ground state (37 atoms, 24 k-points, further k-points of its own for the field's response): 2.1 min on 16 vCPUs (Intel Xeon).", "pydefect, finite-size charge corrections, 12 runs: 2 to 3 s each on 4 vCPUs (AMD EPYC), summing to 25 s.", "Its runs, timed or not, include those on the perfect crystal, and the semilocal search for the defect's structures."]}}